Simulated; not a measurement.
{"formula": "KFe(SO5)(SO4)", "space_group": "P2_1/m", "property": "Bader charges", "method": {"name": "r²SCAN+U (U = 2.5 eV on Fe), with Bader's analysis of the density", "program": "our DFT code", "known_error": "In our tests on over 100 crystals, our DFT code's and VASP's mean charges of an element differed by 0.01 e in the median, and by about 0.3 e at most, in perchlorates, where our DFT code's match a calculation with all the electrons."}, "notes": ["Sites are numbered by element in the order of the structure's list, and are given only where an element's atoms differ by 0.05 e or more.", "A Bader charge is not an oxidation state: in a salt it's usually smaller, and in an alloy it also counts how the atoms share the space.", "Our own script averages the atoms' charges, and gives any maximum of the density on a bond between two like atoms of a non-metal or metalloid to those atoms.", "The remaining notes are on the crystal's structure and ground state.", "In our tests on oxides, the gap in r²SCAN with a U missed measured ones by 0.5 eV on average, and was about as often too wide as too narrow.", "r²SCAN+U can choose the wrong magnetic order, or give one to a crystal that really has none."], "values": {"mean_charges_e": {"K": 0.91, "Fe": 2.01, "S": 4.07, "O": -1.23}, "charges_of_unlike_sites_e": {"S1": 4.03, "S2": 4.12, "O1": -1.39, "O2": -0.75, "O3": -0.47, "O4": -1.41, "O5": -1.42, "O6": -1.41, "O7": -1.4}, "mean_basin_volumes_Å3": {"K": 20.3, "Fe": 7.8, "S": 3.6, "O": 15.6}}, "structure": {"cell": {"a": 8.109, "b": 5.194, "c": 8.725, "beta": 91.18}, "sites": [["K", "2e", 0.0307, 0.25, 0.227], ["Fe", "2e", 0.5041, 0.25, 0.2428], ["S", "2e", 0.2357, 0.25, 0.6503], ["S", "2e", 0.6929, 0.25, 0.9021], ["O", "2e", 0.0583, 0.25, 0.641], ["O", "2e", 0.2793, 0.25, 0.4721], ["O", "2e", 0.4549, 0.25, 0.4552], ["O", "2e", 0.5672, 0.25, 0.0213], ["O", "2e", 0.8608, 0.25, 0.9625], ["O", "4f", 0.3043, 0.0168, 0.7198], ["O", "4f", 0.3323, 0.5183, 0.1969]], "relaxed_in": "r²SCAN+U (U = 2.5 eV on Fe)", "starting_structure": "a calculated one from the Alexandria database"}, "ground_state": {"method": "r²SCAN+U", "program": "our DFT code", "energy_above_hull_meV_per_atom": 124, "magnetic_order": "antiferromagnetic"}, "notes_on_the_results": {"notes": ["The basins leave out 5% of the cell, where the density is under 0.001 electrons per bohr³."]}, "run_times": {"this_property": ["Our DFT code, r²SCAN+U single point with Bader charges (52 atoms, 60 k-points, spin-polarised): 5.2 min on 16 vCPUs (Intel Xeon)."]}}